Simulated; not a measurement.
{"formula": "AgGeIrO6", "space_group": "C2/c", "property": "magnetic ground state among collinear orders", "method": {"name": "r²SCAN", "program": "dft", "known_error": "On oxides and halides that come out as metals without a U in our tests, it told rightly whether a magnet has a net moment or is an antiferromagnet in 25 of 44, and gave moments to 32 of 38 that have no magnetic order. Its competing phases and elements may have used any of our builds. Put on one zero, their energies agreed within 0.13 meV per atom in nine of ten, but about one magnetic run in fifty ended in another state."}, "notes": ["The moments are spins alone, and a site's is that within a sphere whose radius is about 0.4 of its atom's shortest bond. That holds only a third to three quarters of a 4d or 5d ion's spin.", "A label such as O2 counts that element's sites, in the structure's order.", "The values with spin–orbit coupling rest on a further run, with no atom moved and the spins started along c. All the others leave it out.", "Without a U, r²SCAN can turn an insulating oxide or halide with moments into a metal.", "The magnetic orders were compared without spin–orbit coupling, which is strong on Ir, and can change which is lowest.", "r²SCAN can give a metal moments that are too large, or that the real one lacks, and can choose the wrong order."], "caution": "Some of these results are doubtful; see the notes after them.", "structure": {"cell": {"a": 5.021, "b": 8.823, "c": 9.35, "beta": 92.13}, "sites": [["Ag", "4a", 0, 0, 0], ["Ge", "4e", 0, 0.3173, 0.25], ["Ir", "4e", 0, 0.6509, 0.25], ["O", "8f", 0.1387, 0.4832, 0.3615], ["O", "8f", 0.1899, 0.1709, 0.3639], ["O", "8f", 0.1967, 0.2014, 0.8591]], "relaxed_in": "r²SCAN", "starting_structure": "a calculated one from the Alexandria database"}, "values": {"magnetic_order": "antiferromagnetic", "kind_of_order_is_decided_in_this_method": true, "net_moment_μB_per_formula_unit": 0.0, "site_moments_μB": {"Ag": [0.31, -0.31], "Ir": [0.83, -0.83], "O2": [0.08, -0.08], "O3": [0.14, -0.14], "O1": [0.05, -0.05]}, "with_spin_orbit": {"sizes_of_spin_moments_μB": {"Ag": 0.29, "Ir": 0.74}}, "without_it_on_the_same_k_points": {"sizes_of_spin_moments_μB": {"Ag": 0.31, "Ir": 0.83}}, "list_of_orders": [{"order": "spins opposed in 2/3 of the Ir–Ir pairs at 5.05 Å and 2/3 at 5.50 Å (0.1 μB on Ag)", "energy_meV_per_magnetic_atom": -33}, {"order": "spins opposed in 2/3 of the Ir–Ir pairs at 5.05 Å and 1/3 at 5.50 Å (no moment on Ag)", "energy_meV_per_magnetic_atom": -22}, {"order": "parallel spins (0.1 μB on Ag)", "energy_meV_per_magnetic_atom": 0}, {"order": "spins opposed in all of the Ag–Ir pairs at 3.73 Å, none of the Ir–Ir pairs at 5.05 Å and half at 5.50 Å (0.2 μB on only half of the Ag)", "energy_meV_per_magnetic_atom": 2.2}]}, "ground_state": {"method": "r²SCAN", "program": "dft", "energy_above_hull_meV_per_atom": 90}, "notes_on_the_results": {"notes": ["By their coarse meshes of k-points, the list's energies can be several meV off.", "The crystal's relaxation began in space group P-31c with 18 atoms in the primitive cell, and didn't keep that symmetry.", "Spins are parallel out to 5.02 Å, and opposed in all of the Ir–Ir pairs at 5.08 Å and in none at 5.38 Å. The spins form alternating (100) layers, 2.5 Å apart.", "This is the lowest state found from 13 collinear starts. The list's distances and energies, per Ir, are from rougher runs with fewer k-points, on the structure relaxed from parallel spins. The order that ends lowest has 2/3 of Ag–Ir at 3.73 Å, 2/3 of Ir–Ir at 5.05 Å and 2/3 at 5.50 Å opposed. With the two compared states relaxed and with the full k-points, this state lies 46 meV per Ir below parallel spins. The list leaves out further states, from +9.6 up.", "Spin–orbit coupling takes the ground state's density of states at the Fermi level from 0.11 to 0.15 per eV per atom."]}}